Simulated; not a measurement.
{"property": "formation energy and charge levels of a defect in a 2D semiconductor or insulator", "host": "monolayer HfSe₂ (1T)", "formula": "HfSe2", "defect": "Bi on a site of Se", "symbol": "Bi_Se", "series": ["Atoms on a site of Se, in monolayer HfSe₂, with what is put in changing", "Monolayers with Bi on the site of an anion, with the host changing"], "method": "Plane-wave PAW DFT in our DFT code, on a free-standing monolayer that repeats only in its plane, with no symmetry and no vibrations. r²SCAN+rVV10 made 73 rough relaxations in a cell of 36 sites at one k-point, from different sites, remade bonds, random moves and net spins, and from the lowest neutral shapes among 120 relaxations in a learned potential. The search had no starts from the learned potential PET-MAD. In 3,051 other cases its starts gave a neutral form over 0.1 eV (4% of a typical gap) below the other first starts' in 1.0%, and such a form of another defect in 2.4%. That test covered only neutral states. r²SCAN+rVV10 relaxed the lowest few at each charge in the main cell of 108 sites at Γ, and HSE06, which has no dispersion here, relaxed the lowest few of those, and each charge's shape at the next. r²SCAN+rVV10 also tried HSE06's lowest. rev-vdW-DF2 relaxed only r²SCAN+rVV10's lowest, or failing that HSE06's. Each of these three functionals has its own lattice, which is held. Forces were brought under 0.025 eV/Å. The charges from −2 to +2 were tried. The screened hybrid is a single point on HSE06's structure. It is r²SCAN with a share of exact exchange that follows the sheet's calculated screening, from 8% at short range to 100% at long range. Spin–orbit coupling is only in the values that name it, which are single points with any moment along the normal. Each listed charge's lowest state in the main cell was tested by our DFT code's search for lower electronic states. A charged cell is corrected to a lone defect by our own form of the dielectric-slab correction (after Komsa and others, Phys. Rev. X 4, 031044), with r²SCAN+rVV10's static polarisabilities and the far atoms' potentials.", "lab_check_and_known_error": "This kind missed its lab check for levels, sites and ionisation energies, and passed it for the type of doping. The levels were measured by tunnelling in Mo and W dichalcogenides on substrates, while these sheets are free, and are themselves uncertain by 0.1 to 0.35 eV. With spin–orbit shifts added, HSE06's one-electron levels missed 21 measured depths by 0.30 eV on average (14% of the gap, against a mark of 10%), mostly by being shallower, and ordered 87% of clearly different pairs rightly. Its charge transition levels missed 12 by 0.29 eV (15%), the screened hybrid's by 0.27 (14%), and both ordered only 55% rightly. HSE06 had the measured type of doping in 24 of 26 cases, and the site, shape or spin in 10 of 14, some of them measured on thicker crystals, and two hosts' ionisation energies missed by 3% on average. Before doubtful measurements were set aside those were 25 of 29, 10 of 15 and, for three hosts, 6%. No formation energy was checked against a measurement. In r²SCAN+rVV10, and mostly in Mo and W dichalcogenides, a cell about twice as large moved formation energies and levels by 0.02 eV on average (under 1% of the mean energy or gap), though a shallow carrier's can move by 0.2. In that functional VASP repeated 49 formation energies to 0.02 eV on average (0.7% of their mean size), and 99 levels to under 0.01 eV (0.3% of the gap). In 59 cases from across this kind, a search with three times the starts found an HSE06 state that was over 0.1 eV lower (4% of a typical gap) at 10 of 195 charges, by up to 0.85 eV, though at none in a Mo or W dichalcogenide.", "definitions": "A defect counts as named while its guests stay near their sites and no other atom leaves its own by most of a bond. Other defects of the same atoms, such as swaps, weren't searched in full. Charge transition levels are thermodynamic, between the lowest shapes and spins found at each charge, and include the weakly screened energy of charging a sheet in vacuum. Of the band gaps, only the screened hybrid's and G₀W₀'s have that energy too, so a level just beyond another method's edge (a negative depth) can be inside a free sheet's gap. The screened hybrid's depths can be a few tenths of an eV too large, as its gap is mostly wider than G₀W₀'s and lacks spin–orbit coupling. A substrate or a dielectric would narrow the gap, and make donors and acceptors shallower. A carrier spreads over the cell if its mean weight on the outer half of the atoms is over 60% of that on all. A charge that is only such a carrier isn't counted, and a method that doesn't hold a charge has no value for its levels. A defect that is positive at mid-gap acts as a donor, and one that is negative as an acceptor, while a neutral one may still be a deep trap. There two charges are given where a level lies within 0.1 eV, and a neutral defect's spread carrier counts as given up. The screening length is 2π times the in-plane polarisability. One-electron levels are Kohn–Sham eigenvalues above that method's valence band, aligned by the far atoms with no charge correction. They're among the ten bands on either side of the last filled one, less those that spread over the cell. Without spin or spin–orbit coupling each holds two electrons. HSE06's solid reservoirs have r²SCAN+rVV10's cells, which are scaled to its own minimum unless they hold layers, chains or molecules. In a limit that is rich in one of the host's elements, the monolayer sets the other's, and no further compound is considered. A method in which the monolayer is unstable against its elements has no such limits. Heights count from the bent sheet, and nearest atoms are in Å from the defect's middle, with z along the normal. Moments are Hirshfeld's. A small v is a vacancy.", "notes": ["Bi_Se(+1) ended with other moments in r²SCAN+rVV10 with spin–orbit coupling than it started with.", "At the charge -2, r²SCAN+rVV10 didn't hold a further electron at the defect.", "The charge +3 wasn't tried, and may be stable too."], "host_values": {"lattice_constants_Å": {"HSE06": [3.771], "r²SCAN+rVV10": [3.755], "rev-vdW-DF2": [3.75]}, "bonds_in_HSE06_Å": {"Hf–Se": [2.68]}, "band_gap_eV": {"HSE06": 1.36, "screened hybrid": 2.06, "r²SCAN+rVV10": 0.95, "rev-vdW-DF2": 0.57, "r²SCAN+rVV10 with spin–orbit coupling": 0.78, "G₀W₀ from r²SCAN, on HSE06's structure": 2.03}, "valence_band_from_the_vacuum_eV": {"HSE06": -6.14, "screened hybrid": -6.49, "r²SCAN+rVV10": -5.9, "rev-vdW-DF2": -5.69, "r²SCAN+rVV10 with spin–orbit coupling": -5.71}, "static_screening_length_in_r²SCAN+rVV10_Å": 133.8, "formation_energy_eV_per_formula_unit": {"HSE06": -4.65, "r²SCAN+rVV10": -4.4, "rev-vdW-DF2": -3.82}}, "formation_energy_when_neutral_eV": {"from solid Bi (R-3m) and solid Se (P3_121)": {"HSE06": 3.26, "r²SCAN+rVV10": 3.22, "rev-vdW-DF2": 2.9}, "on the two limits": "They are lower bounds, since a guest's own compounds with the host's elements may form first, which can raise them by several eV.", "Hf-rich, with Bi from solid Bi (R-3m)": {"HSE06": 0.93, "r²SCAN+rVV10": 1.02, "rev-vdW-DF2": 0.99}, "Se-rich, with Bi from solid Bi (R-3m)": {"HSE06": 3.26, "r²SCAN+rVV10": 3.22, "rev-vdW-DF2": 2.9}}, "charge_with_the_Fermi_level_at_mid_gap": {"HSE06": "+1 or 0", "screened hybrid": "+1 or 0", "r²SCAN+rVV10": "+1 or 0", "rev-vdW-DF2": "+1 or 0"}, "charges_stable_within_the_gap": {"HSE06": [2, 1, 0, -1], "screened hybrid": [2, 1, 0, -1]}, "charge_transition_levels": [{"transition": "(+2/+1)", "from_the_vacuum_eV": {"HSE06": -5.94, "screened hybrid": -6.05, "r²SCAN+rVV10": -5.99, "rev-vdW-DF2": -5.81, "r²SCAN+rVV10 with spin–orbit coupling": -6.06}, "above_the_valence_band_eV": {"HSE06": 0.2, "screened hybrid": 0.44, "r²SCAN+rVV10": -0.09, "rev-vdW-DF2": -0.12, "r²SCAN+rVV10 with spin–orbit coupling": -0.34}, "below_the_conduction_band_eV": {"HSE06": 1.16, "screened hybrid": 1.61, "r²SCAN+rVV10": 1.05, "rev-vdW-DF2": 0.69, "r²SCAN+rVV10 with spin–orbit coupling": 1.12}}, {"transition": "(+1/0)", "from_the_vacuum_eV": {"HSE06": -5.44, "screened hybrid": -5.47, "r²SCAN+rVV10": -5.41, "rev-vdW-DF2": -5.42, "r²SCAN+rVV10 with spin–orbit coupling": -5.35}, "above_the_valence_band_eV": {"HSE06": 0.7, "screened hybrid": 1.03, "r²SCAN+rVV10": 0.49, "rev-vdW-DF2": 0.27, "r²SCAN+rVV10 with spin–orbit coupling": 0.36}, "below_the_conduction_band_eV": {"HSE06": 0.66, "screened hybrid": 1.03, "r²SCAN+rVV10": 0.47, "rev-vdW-DF2": 0.3, "r²SCAN+rVV10 with spin–orbit coupling": 0.42}}, {"transition": "(0/-1)", "from_the_vacuum_eV": {"HSE06": -5.21, "screened hybrid": -5.24, "r²SCAN+rVV10": -5.18, "rev-vdW-DF2": -5.17, "r²SCAN+rVV10 with spin–orbit coupling": -5.03}, "above_the_valence_band_eV": {"HSE06": 0.93, "screened hybrid": 1.25, "r²SCAN+rVV10": 0.72, "rev-vdW-DF2": 0.52, "r²SCAN+rVV10 with spin–orbit coupling": 0.68}, "below_the_conduction_band_eV": {"HSE06": 0.43, "screened hybrid": 0.81, "r²SCAN+rVV10": 0.23, "rev-vdW-DF2": 0.05, "r²SCAN+rVV10 with spin–orbit coupling": 0.1}}], "agreement_of_the_methods": "HSE06, r²SCAN+rVV10 and rev-vdW-DF2 agree on the sign of the formation energy from the elements, and span 0.36 eV, or 11% of the largest. HSE06, screened hybrid, r²SCAN+rVV10 and rev-vdW-DF2 agree on its charge at mid-gap, though a level lies close to there. From the vacuum, the 4 functionals' (+2/+1) levels span 0.24 eV, or 18% of HSE06's gap. From the vacuum, the 4 functionals' (+1/0) levels span 0.06 eV, or 4% of HSE06's gap. From the vacuum, the 4 functionals' (0/-1) levels span 0.07 eV, or 5% of HSE06's gap.", "states": [{"charge": 2, "method": "HSE06", "net_spin_μB": 1, "structure": "One Bi lies 0.66 Å outwards and 0.70 Å sideways from a site of Se, with 1 Se at 2.84 Å and 3 Hf at 3.15, 3.28 and 3.83 Å. The sheet bends by 0.3 Å across the cell.", "largest_moments_μB": ["Bi 0.51", "Se 0.08", "Hf 0.06", "Se 0.06"], "Bader_charges_e": ["Bi +0.12"], "one_electron_levels_in_the_gap_eV": {"HSE06": ["0.31: up, filled, 51% on Se, 33% on Bi, 16% on Hf", "1.20: down, empty, 37% on Hf, 35% on Se, 27% on Bi"], "r²SCAN+rVV10 with spin–orbit coupling": ["0.14: filled", "0.51: empty"]}, "charge_correction_eV": 1.81, "nearest_atoms": ["Bi 0.00 0.00 1.97", "Se -2.76 0.10 1.33", "Hf 0.67 -2.17 -0.40", "Hf 2.72 1.33 -0.39", "Hf -1.28 1.31 -0.60", "Se -1.18 -3.10 1.32", "Se -1.16 3.29 1.24", "Se 4.28 0.17 1.39", "Se 2.45 -3.03 1.37", "Se 2.48 3.30 1.34", "Se 2.56 -0.94 -1.75", "Se 0.75 2.34 -1.86", "Se -1.21 -1.00 -1.89"]}, {"charge": 1, "method": "HSE06", "net_spin_μB": 2, "structure": "One Bi lies 0.59 Å outwards from a site of Se, with 3 Hf at 3.21 Å. The sheet bends by 0.2 Å across the cell.", "largest_moments_μB": ["Bi 0.98", "Hf 0.09", "Hf 0.09", "Hf 0.09", "Se 0.06", "Se 0.06", "Se 0.06"], "Bader_charges_e": ["Bi -0.26"], "one_electron_levels_in_the_gap_eV": {"HSE06": ["0.26 (×2): up, filled, 61% on Se, 26% on Bi, 13% on Hf", "1.25 (×2): down, empty, 34% on Hf, 33% on Bi, 33% on Se"], "r²SCAN+rVV10 with spin–orbit coupling": ["0.26 (×2): filled", "0.68 (×2): empty"]}, "charge_correction_eV": 0.46, "nearest_atoms": ["Bi 0.00 0.00 1.99", "Hf -1.95 1.13 -0.29", "Hf 1.95 1.13 -0.29", "Hf 0.00 -2.25 -0.30", "Se 1.84 3.19 1.42", "Se -1.84 3.19 1.42", "Se -3.68 0.01 1.42", "Se 1.84 -3.18 1.41", "Se 3.68 0.01 1.42", "Se -1.84 -3.18 1.41", "Se 0.00 2.20 -1.74", "Se -1.90 -1.09 -1.74", "Se 1.90 -1.09 -1.74"], "next_states_found": [{"higher_by_eV": {"HSE06": 0.12}, "net_spin_μB": 0, "structure": "One Bi lies 0.57 Å outwards and 0.50 Å sideways from a site of Se, with 1 Se at 2.92 Å and 3 Hf at 3.08 (×2) and 3.54 Å. The sheet bends by 0.2 Å across the cell."}]}, {"charge": 0, "method": "HSE06", "net_spin_μB": 1, "structure": "One Bi lies 0.53 Å outwards and 0.07 Å sideways from a site of Se, with 3 Hf at 3.03 and 3.08 (×2) Å.", "largest_moments_μB": ["Bi 0.47", "Hf 0.09", "Hf 0.07", "Se 0.05", "Se 0.05"], "Bader_charges_e": ["Bi -0.57"], "one_electron_levels_in_the_gap_eV": {"HSE06": ["0.29: up, filled, 59% on Se, 24% on Bi, 17% on Hf", "0.40: up, filled, 48% on Se, 30% on Bi, 22% on Hf", "0.51: down, filled, 43% on Se, 32% on Bi, 25% on Hf", "1.16: down, empty, 35% on Bi, 34% on Hf, 31% on Se"], "r²SCAN+rVV10 with spin–orbit coupling": ["0.11: filled", "0.28: filled", "0.40: filled", "0.69: empty"]}, "nearest_atoms": ["Bi 0.00 0.00 2.05", "Hf -1.89 1.17 -0.09", "Hf 1.85 1.18 -0.09", "Hf -0.03 -2.15 -0.08", "Se -3.71 0.05 1.53", "Se 3.67 0.06 1.53", "Se 1.86 -3.21 1.52", "Se -1.88 3.33 1.51", "Se 1.85 3.35 1.51", "Se -1.92 -3.23 1.51", "Se 1.85 -1.02 -1.60", "Se -1.90 -1.03 -1.60", "Se -0.02 2.27 -1.62"], "next_states_found": [{"higher_by_eV": {"HSE06": 0.44}, "net_spin_μB": 3, "structure": "One Bi lies 0.58 Å outwards from a site of Se, with 3 Hf at 3.20 Å. The sheet bends by 0.2 Å across the cell."}]}, {"charge": -1, "method": "HSE06", "net_spin_μB": 0, "structure": "One Bi lies 0.50 Å outwards from a site of Se, with 3 Hf at 2.92 Å.", "Bader_charges_e": ["Bi -0.91"], "one_electron_levels_in_the_gap_eV": {"HSE06": ["0.42 (×2): filled, 44% on Se, 31% on Bi, 26% on Hf"], "r²SCAN+rVV10 with spin–orbit coupling": ["0.13 (×2): filled", "0.42 (×2): filled"]}, "charge_correction_eV": 0.44, "nearest_atoms": ["Bi 0.00 0.00 2.14", "Hf 0.00 -2.13 0.14", "Hf 1.85 1.07 0.14", "Hf -1.85 1.07 0.14", "Se 0.00 2.16 -1.45", "Se 1.88 -1.08 -1.45", "Se -1.87 -1.08 -1.46", "Se -1.90 3.33 1.63", "Se 1.93 -3.31 1.63", "Se 3.83 -0.01 1.63", "Se 1.90 3.33 1.63", "Se -3.83 -0.02 1.62", "Se -1.93 -3.31 1.62"]}], "run_times": ["r²SCAN+rVV10 single point in our DFT code (36 atoms): 17 s on 4 vCPUs (AMD EPYC).", "r²SCAN+rVV10 rough relaxations of the search, up to eight in turn, in our DFT code, 18 runs (36 atoms): 47 to 1,719 s each on 4 vCPUs (AMD EPYC 9755).", "relaxations with a learned potential, and not DFT (36 atoms): 2 s on one shared H100.", "r²SCAN+rVV10 single point in our DFT code, 6 runs (108 atoms): 53 to 379 s each on 16 vCPUs (AMD EPYC, AMD EPYC 9755).", "r²SCAN+rVV10 relaxation in our DFT code, 10 runs (108 atoms): 235 to 877 s each on 16 vCPUs (AMD EPYC 9755, Intel Xeon 6975P-C).", "HSE06 single point in our DFT code (108 atoms): 14 s on one H200.", "HSE06 relaxation in our DFT code, 13 runs (108 atoms): 15 to 44 s each on one H100.", "HSE06 search for a lower electronic state in our DFT code, 5 runs (108 atoms): 45 to 68 s each on one H100.", "r²SCAN+rVV10 search for a lower electronic state in our DFT code, 5 runs (108 atoms): 551 to 1,496 s each on 16 vCPUs (AMD EPYC 9755, Intel Xeon 6975P-C).", "screened hybrid single point in our DFT code (108 atoms): 35 s on one H200.", "screened hybrid single point with a search for a lower electronic state in our DFT code, 4 runs (108 atoms): 73 to 184 s each on one H100.", "rev-vdW-DF2 single point in our DFT code (108 atoms): 38 s on 16 vCPUs (AMD EPYC).", "rev-vdW-DF2 relaxation with a search for a lower electronic state in our DFT code, 4 runs (108 atoms): 201 to 606 s each on 16 vCPUs (AMD EPYC 9755, Intel Xeon 6975P-C).", "r²SCAN+rVV10 spin–orbit single point in our DFT code (108 atoms): 21 s on one H100.", "r²SCAN+rVV10 spin–orbit single point with a search for a lower electronic state in our DFT code, 4 runs (108 atoms): 28 to 206 s each on one H100."]}